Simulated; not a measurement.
{"formula": "YMg4Ag", "space_group": "P-62m", "property": "optical response and colour of a metal", "method": {"name": "r²SCAN", "program": "dft", "known_error": "In our tests on 21 metals, its reflectance near 633 nm missed the measured one by 4 percentage points in the median, but by 19 to 28 in copper, TiN and AuAl₂, and in an earlier test by 38 in VN."}, "notes": ["The spectrum is that of independent particles, without local fields or spin–orbit coupling. The free electrons' damping isn't calculated, but taken as 0.1 eV. The transitions between bands are smeared by 0.1 eV, and their lifetimes, which would smooth peaks and dips, are left out.", "A reflectance is a flat surface's at normal incidence, and the colour is that of its mirror reflection in daylight. They and ε are means over polarisations. The film is free-standing and has that mean ε, and the sunlight is AM1.5G. The sphere is far smaller than the wavelength, and a value for a range is a mean over photon energy.", "The lowest plasmon is taken as the first energy at which ε₁ rises through zero with an ε₂ under 2, or under 5 if that zero is sharp. The strongest peak of energy loss can lie far higher. Over 8 eV ε₁ often grazes zero, so the plasmon can be many eV wide, and another zero could have counted. Its energy hasn't been tested against measurement."], "structure": {"cell": {"a": 10.151, "c": 4.598}, "sites": [["Y", "3f", 0.4021, 0, 0], ["Mg", "3f", 0.7359, 0, 0], ["Mg", "3g", 0.1708, 0, 0.5], ["Mg", "6k", 0.1786, 0.6991, 0.5], ["Ag", "1a", 0, 0, 0], ["Ag", "2c", "1/3", "2/3", 0]], "relaxed_in": "r²SCAN", "starting_structure": "a guess, made by putting other elements into another crystal's structure, and relaxing or resizing it with learned potentials"}, "values": {"unscreened_plasma_energy_of_free_electrons_eV": 3.67, "least_unscreened_plasma_energy_over_polarisations_eV": 2.97, "polarisation_of_plasmon_and_onset": "along c", "lowest_plasmon_eV": 10.55, "interband_onset_eV": null, "reflectance_percent": {"450 nm": 60, "550 nm": 66, "633 nm": 66, "650 nm": 66}, "permittivity_at_633_nm": {"ε1": -11, "ε2": 18}, "interband_ε2": {"0.5 eV": 81, "0.75 eV": 61, "1 eV": 39, "1.25 eV": 30, "1.5 eV": 24, "2 eV": 17, "3 eV": 9.8, "5 eV": 2.9}, "plasmonic_quality_−ε1/ε2_at_633_nm": 0.62, "colour_CIELAB": {"L*": 85, "a*": -1, "b*": 5, "C*": 5}, "sunlight_absorbed_by_an_opaque_piece_percent": 31, "daylight_through_a_10_nm_film_percent": 27, "width_of_hyperbolic_range_eV": 0.0, "absorption_of_a_small_sphere_in_water_um2_per_um3": {"400 to 700 nm": 19, "700 to 1350 nm": 4.4}, "mean_interband_ε2_from_800_to_2500_nm": 44}, "ground_state": {"method": "r²SCAN", "program": "dft", "energy_above_hull_meV_per_atom": 0, "magnetic_order": "none"}, "notes_on_the_results": {"notes": ["The free electrons' plasma energy is 3.67 eV (3.0 across c and 4.8 along c). The plasmon is given for light polarised along c, where the crystal conducts best. With the transitions between bands, the lowest plasmon lies at 10.55 eV, where that polarisation's ε₁ rises through zero and ε₂, with the free electrons' part, is 0.36.", "For light polarised along c, the ε₂ of the transitions between bands is already over 1 at 0.3 eV, the lowest energy that is looked at, so no onset is given. A clear window, in which it stays under 1 just above the plasmon, is looked for only where the plasmon lies under 5 eV.", "At 633 nm, depending on the polarisation, it reflects 67% across c and 63% along c, a contrast of 4 points.", "The absorption of a small sphere of it in water has no strong, clear peak between 0.5 and 5 eV, but rises to 181 μm² per μm³ by 5 eV. The sphere's plasmon needs ε₁ near −3.5 and a small ε₂."]}, "run_times": {"this_property": ["r²SCAN single point with independent-particle optics (18 atoms, 250 k-points, 238 bands, k·p interpolation between the k-points): 3.2 min on 4 vCPUs (AMD EPYC)."]}}